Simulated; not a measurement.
{"formula": "YSnS", "space_group": "P4/nmm", "property": "band gap", "method": {"name": "HSE06, without phonons or spin–orbit coupling, but for the values that name the coupling", "program": "dft", "known_error": "In our tests HSE06 closed several narrow gaps, of up to 0.3 eV, and an optical one of 0.75 eV. A zero can also be false where the real crystal has a lower symmetry."}, "notes": ["The calculation keeps the crystal's symmetry, so it could miss a gap that needs orbitals or charges to order, or atoms to pair."], "structure": {"origin_choice": 2, "cell": {"a": 3.988, "c": 8.982}, "sites": [["Y", "2c", 0.25, 0.25, 0.3136], ["Sn", "2a", 0.75, 0.25, 0], ["S", "2c", 0.25, 0.25, 0.6222]], "relaxed_in": "r²SCAN", "starting_structure": "a calculated one from the Alexandria database"}, "values": {"band_gap_eV": 0.0, "band_gap_with_spin_orbit_eV": 0.0}, "ground_state": {"method": "r²SCAN", "program": "dft", "energy_above_hull_meV_per_atom": 79, "band_gap_eV": 0.0, "band_gap_with_spin_orbit_eV": 0.0, "magnetic_order": "none"}, "notes_on_the_results": {"notes": ["When HSE06 is made self-consistent with spin–orbit coupling, there is still no gap."]}, "run_times": {"this_property": ["HSE06 single point with band energies (6 atoms, 147 k-points, bands at 8 k-points): 12 s on 16 vCPUs (AMD EPYC).", "r²SCAN+SOC single point with band energies (6 atoms, 196 k-points, with a search for the band edges over many further k-points): 6 s on 16 vCPUs (AMD EPYC).", "HSE06+SOC single point with band energies (6 atoms, 147 k-points, bands at 3 k-points): 3.1 min on 16 vCPUs (Intel Xeon).", "Together these used 55 vCPU-minutes."]}}